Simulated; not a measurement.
{"material": "amorphous Si₄₄N₃₂C₂₄ at 2.489 g/cm³", "nominal_atomic_percent": {"C": 24.0, "N": 32.0, "Si": 44.0}, "how_its_cells_were_made": "Learned potentials (NEPs) cooled 6 melts of about 100 atoms (starting temperature 3600 to 4300 K) at 8 to 9.4 K/ps, at the stated density. Of several coolings of each, the amorphous one of lowest energy was annealed by the learned potential PET-MAD. The amorphous ones were 3 from NEP89 and 3 from the NEP fitted to PBEsol. VASP, in r²SCAN+rVV10 without spin, then relaxed each glass's atoms at 0 K. Springs hindered gas molecules from forming while it was hot. The density is an input. So fast a quench leaves far more dangling bonds than a real film has, and the composition may really crystallise or unmix.", "cell": "Number 5 of 6. One cell's values scatter about the glass's.", "atoms_in_the_cell": {"C": 24, "N": 32, "Si": 44}, "structure": {"method": "A learned potential's quench, last relaxed in r²SCAN+rVV10 by our DFT code.", "cubic_cell_side_angstrom": 10.958, "positions_angstrom": {"C": [[7.38, 4.36, 2.86], [1.24, 4.25, 3.61], [3.12, 7.77, 1.85], [3.23, 9.63, 7.73], [9.18, 7.47, 6.96], [0.36, 4.48, 2.6], [10.47, 0.97, 0.65], [5.09, 10.76, 6.28], [6.9, 4.49, 6.22], [10.5, 2.13, 1.0], [10.18, 8.36, 7.21], [8.85, 2.9, 4.75], [7.99, 0.95, 8.61], [5.88, 3.37, 6.58], [8.78, 0.38, 3.51], [0.33, 8.82, 6.26], [1.31, 8.32, 9.03], [4.19, 10.19, 7.02], [8.25, 2.05, 7.82], [5.6, 1.51, 0.34], [10.15, 2.53, 5.13], [4.26, 1.64, 0.93], [5.89, 5.94, 9.3], [7.4, 3.06, 2.43]], "N": [[4.17, 10.45, 3.44], [3.84, 4.59, 2.1], [9.03, 6.28, 1.64], [10.04, 9.91, 9.78], [3.69, 4.82, 5.06], [9.4, 7.16, 9.73], [3.66, 2.18, 6.38], [2.18, 0.51, 1.94], [3.22, 2.24, 3.79], [1.63, 9.38, 3.84], [3.15, 6.52, 10.08], [9.18, 5.79, 4.48], [6.62, 9.37, 3.89], [5.93, 6.76, 2.75], [3.34, 4.71, 7.8], [0.34, 7.18, 3.18], [0.63, 6.8, 0.39], [9.34, 8.56, 4.32], [6.68, 6.63, 8.23], [2.43, 6.86, 6.55], [4.23, 7.88, 4.57], [4.51, 4.01, 10.28], [6.15, 1.27, 4.46], [2.01, 2.99, 0.44], [0.5, 9.41, 1.4], [6.94, 7.21, 5.38], [8.83, 4.86, 8.41], [10.39, 4.56, 10.67], [1.79, 10.96, 10.26], [0.81, 5.58, 8.62], [10.92, 3.06, 8.06], [10.48, 0.43, 7.29]], "Si": [[9.96, 6.21, 0.16], [7.06, 2.72, 0.65], [7.46, 3.76, 7.9], [5.55, 10.6, 4.48], [10.45, 8.39, 9.05], [5.93, 7.78, 4.12], [3.1, 3.98, 3.59], [1.48, 6.68, 9.81], [0.99, 10.56, 2.68], [3.69, 3.47, 0.71], [8.27, 9.75, 3.84], [0.45, 3.71, 0.87], [7.98, 4.52, 4.68], [5.33, 1.71, 5.99], [4.45, 6.25, 1.86], [3.82, 7.98, 0.03], [6.16, 6.21, 6.58], [8.66, 7.24, 5.24], [0.48, 10.74, 5.98], [1.17, 7.77, 1.72], [4.12, 3.83, 6.54], [0.24, 10.41, 0.01], [6.92, 1.06, 10.21], [2.44, 1.23, 0.4], [10.44, 0.74, 4.14], [4.09, 5.33, 9.26], [2.33, 1.87, 5.35], [5.91, 6.81, 0.04], [1.79, 5.31, 7.21], [3.64, 0.99, 2.67], [0.22, 8.42, 4.39], [3.89, 6.51, 5.66], [7.26, 5.95, 1.79], [6.26, 4.14, 9.91], [10.46, 4.41, 8.92], [2.62, 9.56, 9.53], [7.67, 1.76, 3.75], [10.12, 5.88, 3.0], [0.82, 3.77, 5.44], [8.43, 6.52, 8.4], [1.9, 8.37, 7.25], [10.0, 2.11, 7.09], [9.48, 10.87, 8.53], [3.3, 8.89, 3.41]]}}, "density": {"method": "It's an input.", "g_per_cm3": 2.49}, "pressure": {"method": "The static pressure at that density, in r²SCAN+rVV10 by our DFT code.", "known_error": "It was within 1.5 GPa of VASP's in 19 films. It depends on the quench, and isn't a prediction of a deposited film's stress.", "gpa": -3.4}, "thermal_conductivity": {"method": "Calculated by the harmonic theory of Allen and Feldman, in r²SCAN+rVV10 without spin, by our plane-wave PAW DFT code. That relaxed the cell's atoms again at its volume, to 0.003 eV/Å, and found its force constants by perturbation theory, at 500 eV and the k-point (¼, ¼, ¼). They were interpolated to 4×4×4 wavevectors. The long-ranged forces of the Born charges are left out in this cell, where the filled and empty levels at that k-point, which may be a defect's, lie within 0.5 eV, and the levels there are smeared by 0.05 eV. A mode's diffusivity sums its couplings to the others by the heat flux, and we gave that sum's delta function a Gaussian's standard deviation of 1.7 meV, which is four spacings of the lower half of the modes. The modes have Bose–Einstein statistics, and the structure is frozen at every temperature. Anharmonicity, the long free paths of sound waves, any electrons' heat and a film's interfaces are left out.", "known_error": "It failed its check, and can read far too low. For 17 films of silicon nitride, silicon and carbon at room temperature, it gave a median 0.7 of the measured value, and 0.4 to 1.0 for eight in ten. It told them apart no better than one constant does. Hydrogenated silicon came out at a third of the measured value, and a bulk diamond-like carbon at under a tenth. Three carbon films read 0.8 to 1.5 at room temperature, and 0.4 to 0.9 at 100 K.", "cautions": ["Some of these results are doubtful; see the notes after them."], "at_300_k_w_per_m_k": 1.05, "along_x_y_and_z_at_300_k_w_per_m_k": [0.999, 1.11, 1.06], "by_temperature_w_per_m_k": {"100 K": 0.427, "150 K": 0.67, "200 K": 0.845, "250 K": 0.968, "300 K": 1.05, "400 K": 1.16, "500 K": 1.22, "600 K": 1.25}, "notes_on_the_results": {"cautions": ["In this cell, halving or doubling the Gaussian changes the value at 100 K by 16%."]}}, "run_times": ["r²SCAN+rVV10 relaxation, perturbation theory and Allen–Feldman sums in our DFT code (100 atoms): 433 s on 16 vCPUs (AMD EPYC)."]}